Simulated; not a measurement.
{"formula": "TmFe4B", "space_group": "P6/mmm", "property": "magnetic moments under pressure", "method": {"name": "r²SCAN, from cells of slightly less and more volume with the shape and atoms relaxed, at 0 K", "program": "our DFT code", "known_error": "In our tests of r²SCAN on three strongly magnetic metals, the net moment's fall with pressure was within 12% of the measured one in two of them, but three times too small in YFe₂, and in 29 crystals whose d ln m/d ln V was 1 or more, another meta-GGA found no magnetic order in half, and typically differed by a factor of two in the rest; none of those tests used our PAW files with 4f in the core."}, "notes": ["The remaining notes are on the crystal's structure and ground state.", "Tm is calculated as trivalent, with its 4f electrons held in the core, so their moment and levels are left out. Its PAW file is pslibrary's, regenerated with an added f projector that was set by agreement with VASP.", "r²SCAN puts the magnetic metals Cr, Fe and Co too low in energy beside many of their compounds, so one that has been made can seem unstable, most of all where that element is among its competing phases.", "r²SCAN can give a metal moments that are too large, or that the real one lacks, and can choose the wrong order."], "structure": {"cell": {"a": 5.026, "c": 7.032}, "sites": [["Tm", "1a", 0, 0, 0], ["Tm", "1b", 0, 0, 0.5], ["Fe", "2c", "1/3", "2/3", 0], ["Fe", "6i", 0.5, 0, 0.285], ["B", "2d", "1/3", "2/3", 0.5]], "relaxed_in": "r²SCAN", "starting_structure": "a calculated one from the Materials Project"}, "values": {"log_moment_slope_with_log_volume": 0.77, "hydrostatic_bulk_modulus_GPa": 156}, "ground_state": {"method": "r²SCAN", "program": "our DFT code", "energy_above_hull_meV_per_atom": 21, "magnetic_order_without_4f_moments": "ferromagnetic"}, "notes_on_the_results": {"notes": ["With 2% less and more volume (steps of 0.02 in ln V), and the shape and atoms relaxed, in the same magnetic order, the pressure changes by +3.28 and −2.97 GPa, which is a bulk modulus of 156 GPa. Each 1% of volume changes a by 0.36% and c by 0.28%.", "The integral of the spin density's size, which is 1.84 μB per atom, changes by −1.53% when squeezed and by +1.55% when stretched, so d ln m/d ln V is 0.77. The net moment changes by −0.087 and +0.094 μB per formula unit."]}, "run_times": {"this_property": ["Our DFT code, r²SCAN relaxation in a fixed cell, 5 runs (12 atoms, 700 k-points, spin-polarised): from 16 s (1 step) to 27 s (3 steps) on 16 vCPUs (AMD EPYC), summing to 1.9 min."]}}